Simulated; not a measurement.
{"formula": "SrCrSn2F8", "space_group": "Pmmm", "property": "Bader charges", "method": {"name": "r²SCAN+U (U = 1 eV on Cr), with Bader's analysis of the density", "program": "our DFT code", "known_error": "In our tests on over 100 crystals, our DFT code's and VASP's mean charges of an element differed by 0.01 e in the median, and by about 0.3 e at most, in perchlorates, where our DFT code's match a calculation with all the electrons."}, "notes": ["A Bader charge is not an oxidation state: in a salt it's usually smaller, and in an alloy it also counts how the atoms share the space.", "Our own script averages the atoms' charges, and gives any maximum of the density on a bond between two like atoms of a non-metal or metalloid to those atoms.", "The values leave out spin–orbit coupling.", "The remaining notes are on the crystal's structure and ground state.", "In our tests on five chlorides and bromides, the gap in r²SCAN with a U was up to 1.5 eV too narrow. We have tested no fluoride, whose gap may be several eV too narrow.", "r²SCAN+U can choose the wrong magnetic order, or give one to a crystal that really has none."], "structure": {"cell": {"a": 4.204, "b": 5.723, "c": 7.673}, "sites": [["Sr", "1a", 0, 0, 0], ["Cr", "1c", 0, 0, 0.5], ["Sn", "2t", 0.5, 0.5, 0.2668], ["F", "2o", 0.5, 0.2312, 0], ["F", "2p", 0.5, 0.2568, 0.5], ["F", "4u", 0, 0.2297, 0.2915]], "relaxed_in": "r²SCAN+U (U = 1 eV on Cr)", "starting_structure": "a calculated one from the Alexandria database"}, "values": {"mean_charges_e": {"Sr": 1.73, "Cr": 1.62, "Sn": 1.66, "F": -0.83}, "mean_basin_volumes_Å3": {"Sr": 16.9, "Cr": 11.2, "Sn": 19.5, "F": 14.6}}, "ground_state": {"method": "r²SCAN+U", "program": "our DFT code", "energy_above_hull_meV_per_atom": 163, "magnetic_order": "antiferromagnetic"}, "run_times": {"this_property": ["Our DFT code, r²SCAN+U single point with Bader charges (24 atoms, 112 k-points, spin-polarised): 25 s on 16 vCPUs (AMD EPYC)."]}}